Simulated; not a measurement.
{"formula": "TiVRh", "space_group": "Cmmm", "property": "magnetic ground state among collinear orders", "method": {"name": "r²SCAN", "program": "dft", "known_error": "On metals of V to Ni other than oxides and halides in our tests, it told rightly whether a magnet has a net moment or is an antiferromagnet in 82 of 96, made strong magnets' net moments 14% too large on average, and gave moments to 13 of 22 that have no magnetic order. Its competing phases and elements may have used any of our builds. Put on one zero, their energies agreed within 0.13 meV per atom in nine of ten, but about one magnetic run in fifty ended in another state."}, "notes": ["The moments are spins alone, and a site's is that within a sphere whose radius is about 0.4 of its atom's shortest bond.", "A label such as V1 counts that element's sites, in the structure's order.", "Plain r²SCAN's moments in the antiferromagnetic metals that we tested were about right where the measured ones are large, but 1 to 2 μB too high where those are about 2 μB or less. Plain r²SCAN also gives moments, small or large, to many metals that have no magnetic order."], "caution": "Some of these results are doubtful; see the notes after them.", "values": {"magnetic_order": "antiferromagnetic", "kind_of_order_is_decided_in_this_method": true, "net_moment_μB_per_formula_unit": 0.0, "site_moments_μB": {"V1": [1.28, -1.28], "V2": [1.28, -1.28]}, "list_of_orders": [{"order": "the ground state's order (spins opposed in all of the V1–V2 pairs at 2.60 Å and none at 6.78 Å)", "energy_meV_per_magnetic_atom": -47}, {"order": "spins opposed in all of the V1–V2 pairs at 2.60 Å and half at 6.78 Å", "energy_meV_per_magnetic_atom": -44}, {"order": "spins opposed in all of the V1–V2 pairs at 2.60 Å and all at 6.78 Å", "energy_meV_per_magnetic_atom": -42}, {"order": "no moments", "energy_meV_per_magnetic_atom": 0}]}, "structure": {"cell": {"a": 4.202, "b": 13.239, "c": 3.102}, "sites": [["Ti", "4i", 0, 0.3375, 0], ["V", "2a", 0, 0, 0], ["V", "2c", 0.5, 0, 0.5], ["Rh", "4j", 0, 0.1689, 0.5]], "relaxed_in": "r²SCAN", "starting_structure": "a calculated one from the Alexandria database"}, "ground_state": {"method": "r²SCAN", "program": "dft", "energy_above_hull_meV_per_atom": 16}, "notes_on_the_results": {"notes": ["By their coarse meshes of k-points, the list's energies can be several meV off.", "Spins are opposed in all of the V1–V2 pairs at 2.61 Å and in none of the V1–V1 pairs at 3.10 Å. The spins form alternating (100) layers, 2.1 Å apart. Only some starts reach its moments, and DFT often gives such a metal moments that the real one lacks, so this one's may not be real.", "This is the lowest state found from 11 collinear starts. The list's distances and energies, per V, are from rougher runs with fewer k-points, on the structure relaxed from parallel spins. With the two compared states relaxed and with the full k-points, this state lies 53 meV per V below the state without moments."]}}